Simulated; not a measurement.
{"formula": "RaMn2P2", "space_group": "I4/mmm", "property": "electric field gradients and quadrupole couplings", "method": {"name": "r²SCAN", "program": "dft", "known_error": "In our tests on 74 crystals, none a known magnet or with a U, 83 quadrupole couplings lay typically 10% from the measured ones, but small ones can be far off, and in four salts with nearly degenerate d orbitals Fe's Mössbauer splittings were mostly 1.6 to 3 times too large."}, "notes": ["The gradients are for atoms at rest. Vzz is the tensor's principal value of largest size. A coupling is the size of eQVzz/h, for the isotope's tabulated quadrupole moment Q (Stone, IAEA, INDC(NDS)-0833, 2021).", "We haven't compared a gradient at Ra with measurement, so the known error doesn't cover it.", "The gradients are those of the magnetic state, whose order, uneven filling of the orbitals or slight distortion can give a site a gradient or an asymmetry that the structure's symmetry forbids. Where it makes a site's atoms differ, the largest is given. An NQR line leaves out the hyperfine field of that order, which would split it.", "The values leave out spin–orbit coupling.", "The remaining notes are on the crystal's structure and ground state.", "Nearly all the compounds of Ra from which the hull is built are copies of like elements' compounds, so a missing competing phase is likelier than usual.", "r²SCAN can choose the wrong magnetic order, or give one to a crystal that really has none."], "caution": "The crystal's structure or ground state is in some doubt; see the notes after the results.", "values": {"sites": {"Ra": {"Vzz_1e21_V_per_m2": -14.9, "asymmetry": 0.0}, "Mn": {"Vzz_1e21_V_per_m2": 2.87, "asymmetry": 0.0, "Vzz_axis": "along c", "isotope": "55Mn", "quadrupole_coupling_size_MHz": 22.9, "highest_NQR_line_MHz": 6.87}, "P": {"Vzz_1e21_V_per_m2": -0.8, "asymmetry": 0.0}}}, "structure": {"cell": {"a": 4.08, "c": 13.367}, "sites": [["Ra", "2a", 0, 0, 0], ["Mn", "4d", 0, 0.5, 0.25], ["P", "4e", 0, 0, 0.3513]], "relaxed_in": "r²SCAN", "starting_structure": "a guess, made by putting other elements into another crystal's structure, with its cell estimated from like compounds, by learned potentials and a fit to DFT's volumes"}, "ground_state": {"method": "r²SCAN", "program": "dft", "energy_above_hull_meV_per_atom": 0, "magnetic_order": "antiferromagnetic"}, "notes_on_the_results": {"notes": ["By Löwdin's projections, Mn's d orbitals hold 5.55 electrons, and dxy + dx²−y² − (dxz + dyz)/2 − dz² is +0.06, with z along the axis of Vzz. These counts move charge from anions to cations, so they compare only between sites with like neighbours, and to about 0.03 electron. A positive imbalance makes Vzz more positive, but uneven p orbitals, which aren't counted, often outweigh it.", "The remaining notes are on the crystal's structure and ground state.", "Without a U, the gap in r²SCAN of a compound with moments on an open d shell can be several times too narrow."]}, "run_times": {"this_property": ["r²SCAN single point with electric field gradients (5 atoms, 400 k-points, spin-polarised): 49 s on 4 vCPUs (Intel Xeon).", "r²SCAN single point (5 atoms, 400 k-points, spin-polarised): 62 s on 4 vCPUs (Intel Xeon).", "Together these used 7.4 vCPU-minutes."]}}